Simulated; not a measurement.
{"formula": "BaSrGa2", "space_group": "Amm2", "property": "plasma frequency and Fermi velocity", "method": {"name": "r²SCAN", "program": "The DFT code and BoltzTraP2 26.3.1", "known_error": "In our tests on 28 metals, its plasma frequencies missed the measured ones by 13% in the median and were mostly too high, most of all in the magnets Fe and FeSn, at 1.7 and 2.6 times the measured."}, "notes": ["BoltzTraP2 interpolated the bands from 268 irreducible k-points. The sums over the Fermi surface are at 300 K, without spin–orbit coupling. The plasma frequency is Drude's, unscreened. All electrons are taken to have one mean free path λ, which isn't calculated. Correlations that make electrons heavier are left out.", "These are the figures of the magnetic order that is given, and can change much with that order."], "caution": "The crystal's structure or ground state is in some doubt; see the notes after the results.", "structure": {"cell": {"a": 4.45, "b": 4.924, "c": 12.299}, "sites": [["Ba", "2a", 0, 0, 0], ["Sr", "2b", 0.5, 0, 0.2811], ["Ga", "2a", 0, 0, 0.7036], ["Ga", "2b", 0.5, 0, 0.5945]], "relaxed_in": "r²SCAN", "starting_structure": "a calculated one from the Alexandria database"}, "values": {"plasma_frequency_eV": 2.4, "rms_fermi_velocity_1e5_m_per_s": 2.79, "resistivity_times_mean_free_path_1e-16_ohm_m2": 25.4, "lowest_plasma_frequency_eV": 1.65, "highest_plasma_frequency_eV": 2.94, "resistivity_times_mean_free_path_along_best_axis_1e-16_ohm_m2": 17.2, "resistivity_times_mean_free_path_along_worst_axis_1e-16_ohm_m2": 48.7, "spin_polarisation_of_current_percent": -27}, "ground_state": {"method": "r²SCAN", "program": "dft", "energy_above_hull_meV_per_atom": 45, "magnetic_order": "ferromagnetic", "kind_of_order_is_decided_in_this_method": false}, "notes_on_the_results": {"notes": ["The plasma frequency is 2.94 eV along a, 2.43 along b and 1.65 along c, with a root mean square of 2.40.", "The resistivity times λ is 17.2 × 10⁻¹⁶ Ω m² along a, 25.3 along b and 48.7 along c, with a harmonic mean of 25.4.", "The mean plasma frequency is 1.45 eV for the majority spin and 1.91 eV for the minority spin, which add in squares. In these sums the two spins have 0.44 and 0.51 states per eV and atom, with root-mean-square velocities of 2.46 and 3.06 × 10⁵ m/s. With one relaxation time, the current's spin polarisation is 27%, in favour of the minority spin.", "The remaining notes are on the crystal's structure and ground state.", "The magnetic order is undecided, since no order with opposed spins was tried. DFT often gives a metal weak moments that the real one lacks, so this one's may not be real."]}, "run_times": {"this_property": ["r²SCAN single point with band energies, 3 runs (4 atoms, 1,600 k-points, spin-polarised): from 31 s (bands at 106 k-points) to 45 s (bands at 320 k-points) on 16 vCPUs (AMD EPYC), summing to 1.8 min.", "BoltzTraP2, band interpolation and Boltzmann transport, 2 runs (4 atoms, 9 bands): 4 s (106 irreducible k-points) and 4 s (268 irreducible k-points) on 4 vCPUs (AMD EPYC).", "Together these used 30 vCPU-minutes."]}}